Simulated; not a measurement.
{"formula": "SrSbAs", "space_group": "Pm", "property": "relaxed structure and formation energy", "method": {"name": "r²SCAN+rVV10", "program": "dft"}, "notes": ["A learned potential took the relaxation's first steps, and DFT finished it. No distortion of lower symmetry was looked for, except any that an order of spins or orbitals brings, so the crystal may be unstable against one.", "The values with spin–orbit coupling rest on a further run, with no atom moved. All the others leave it out.", "The hull is built from a list of measured and predicted phases of these elements, in the same method. Most of those were relaxed by a learned potential and then loosely by DFT, which in a few left the potential's cell as it was.", "A label such as Sr1 counts that element's sites, in the structure's order.", "The formation energy is relative to fcc Sr (ferromagnetic in r²SCAN+rVV10, unlike the real metal; the moments lower that metal by about 8 meV per Sr atom), rhombohedral Sb and grey As."], "caution": "Some of these results are doubtful; see the notes after them.", "structure": {"cell": {"a": 4.785, "b": 4.055, "c": 9.024, "beta": 99.79}, "sites": [["Sr", "1a", 0, 0, 0], ["Sr", "1b", 0.1974, 0.5, 0.4399], ["Sb", "1a", 0.4297, 0, 0.7403], ["Sb", "1b", 0.5484, 0.5, 0.1302], ["As", "1a", 0.6671, 0, 0.3335], ["As", "1b", 0.7819, 0.5, 0.7015]], "relaxed_in": "r²SCAN+rVV10", "before_relaxation": {"source": "a calculated one from the Alexandria database", "space_group": "Pm", "cell": {"a": 4.812, "b": 4.141, "c": 9.043, "beta": 100.62}, "sites": [["Sr", "1a", 0, 0, 0], ["Sr", "1b", 0.1827, 0.5, 0.4336], ["Sb", "1a", 0.4215, 0, 0.7375], ["Sb", "1b", 0.5468, 0.5, 0.1245], ["As", "1a", 0.6496, 0, 0.3311], ["As", "1b", 0.7719, 0.5, 0.6968]]}}, "values": {"formation_energy_eV_per_atom": -0.849, "energy_above_hull_meV_per_atom": 37, "cohesive_energy_eV_per_atom": 3.45, "band_gap_eV": 0.0, "states_at_fermi_level_per_eV_per_atom": 0.014, "unenhanced_sommerfeld_coefficient_mJ_per_K2_per_mol_of_atoms": 0.03, "density_g_per_cm3": 5.47, "volume_Å3_per_atom": 28.76, "magnetic_order": "none", "formation_energy_with_spin_orbit_eV_per_atom": -0.849, "band_gap_with_spin_orbit_eV": 0.0, "states_at_fermi_level_with_spin_orbit_per_eV_per_atom": 0.015, "dimensions_of_bonding": 3, "is_polar": true, "nearest_neighbours_Å": {"Sb–As": 2.7, "Sr–As": 3.26, "Sr–Sb": 3.28}, "neighbours": {"Sr1": "6 Sb (1 at 3.28, 2 at 3.32 and 3 at 3.37 Å) and 3 As (2 at 3.39 and 1 at 3.64 Å) [1 more As at 4.00 Å]", "Sr2": "6 As (2 at 3.26, 2 at 3.29 and 2 at 3.34 Å) and 3 Sb (2 at 3.42 and 1 at 3.50 Å) [distorted SrAs₆ trigonal prism; 1 more Sb at 3.81 Å]", "Sb1": "2 As at 2.70 Å (97° apart) and 4 Sr (1 at 3.28, 1 at 3.37 and 2 at 3.42 Å)", "Sb2": "2 As at 2.73 Å (96° apart) and 5 Sr (2 at 3.32, 2 at 3.37 and 1 at 3.50 Å)", "As1": "2 Sb at 2.73 Å (96° apart) and 5 Sr (2 at 3.26, 2 at 3.29 and 1 at 3.64 Å)", "As2": "2 Sb at 2.70 Å (97° apart) and 4 Sr (2 at 3.34 and 2 at 3.39 Å)"}, "lowest_mixture_of_other_formulas": [{"formula": "Sr3As4", "space_group": "Fdd2", "share_of_atoms": 0.583, "formation_energy_eV_per_atom": -1.163, "structure_is_from": "the Materials Project"}, {"formula": "SrSb2", "space_group": "P2_1/m", "share_of_atoms": 0.25, "formation_energy_eV_per_atom": -0.818, "structure_is_from": "the Materials Project"}, {"formula": "Sb", "share_of_atoms": 0.167}], "energy_above_that_mixture_meV_per_atom": 34}, "notes_on_the_results": {"notes": ["The states at the Fermi level are averaged over about 0.1 eV. The mesh of k-points doesn't resolve so few, so they and the Sommerfeld coefficient are only rough.", "Through its 3 As, Sr1 shares corners with 10 Sr (Sr–As–Sr 73 to 132°). Through its 6 As, Sr2 shares faces with 2 Sr, edges with 2 Sr, and corners with 12 Sr (Sr–As–Sr 79 to 146°). That count leaves out Sb.", "The crystal lies 37 meV per atom above another structure of this formula, one from Alexandria in space group P2_1/m. That structure has a formation energy of −0.886 eV per atom and 28.7 Å³ per atom, and is listed with 6 atoms in its primitive cell. On its own mesh of k-points, that structure's gap is zero in r²SCAN+rVV10.", "No moments survive from a start with parallel spins.", "It has no gap, as the valence and conduction bands overlap, by at least 0.07 eV.", "With spin–orbit coupling it has no gap, as the valence and conduction bands overlap by at least 0.07 eV. Without it there is none, as they overlap by at least 0.07 eV. The two overlaps come from different k-points, so a change in them needn't all be the coupling's.", "Its bands, in r²SCAN+rVV10, touch or overlap only slightly, and that functional can close a real gap."], "on_the_method": {"known_error": "On compounds with a large volume per atom in our tests, it missed measured formation enthalpies by 0.06 eV per atom and volumes by 1.7% on average. Its competing phases and elements may have used any of our builds. Put on one zero, their energies agreed within 0.13 meV per atom in nine of ten, but about one magnetic run in fifty ended in another state."}}, "run_times": {"relaxation_and_ground_state": ["The learned potential PET-MAD, first guess at the structure, which DFT may not use (6 atoms): 11 s on 4 vCPUs (AMD EPYC).", "r²SCAN+rVV10 single point, 4 runs (6 atoms): from 11 s (72 k-points, light settings) to 23 s (224 k-points) on 4 vCPUs (Intel Xeon), summing to 70 s.", "r²SCAN+rVV10 relaxation (6 atoms, 224 k-points, 7 steps): 23 s on 16 vCPUs (Intel Xeon).", "r²SCAN+rVV10 single point with band energies, 2 runs (6 atoms, 144 k-points): 13 s (bands at 213 k-points) and 35 s (bands at 1,221 k-points) on 16 vCPUs (Intel Xeon).", "r²SCAN+rVV10 single point with band energies, 3 runs (6 atoms, 144 k-points): from 24 s (bands at 53 k-points) to 31 s (bands at 54 k-points) on 4 vCPUs (Intel Xeon), summing to 79 s.", "r²SCAN+rVV10 single point with density of states (6 atoms, 108 k-points, 864-point k-mesh for the density of states): 21 s on 16 vCPUs (Intel Xeon).", "r²SCAN+rVV10+SOC single point with density of states (6 atoms, 108 k-points, 864-point k-mesh for the density of states): 5.6 min on 16 vCPUs (Intel Xeon).", "r²SCAN+rVV10+SOC single point with band energies (6 atoms, 108 k-points, bands at 13 k-points): 19 s on 16 vCPUs (Intel Xeon).", "Together these used 2.2 vCPU-hours."]}}